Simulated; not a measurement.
{"formula": "BaY2Te4", "space_group": "Pnma", "property": "point defect", "of": {"defect": "N on Te's site", "site": ["Te", "4c", 0.0914, 0.25, 0.5765]}, "method": {"name": "HSE06 supercell at one k-point, with the atoms held where r²SCAN+rVV10 left them after a search in PBEsol, and corrected for its size", "program": "VASP 6.6.1, with our DFT code for the band gap and the permittivities, and pydefect 0.10.1 for the correction"}, "notes": ["Charges from +1 to −1 were calculated, in a supercell of 84 atoms whose images lie 13.4 Å apart. There, at one mean-value k-point, away from Γ, VASP relaxed twelve defect structures with PBEsol, and then, with r²SCAN+rVV10, the best at each charge that the defect held. A relaxation stops, often at its first step in the second functional, once it is predicted to gain under 4 meV more in the first or 8 meV in the second, and that gain is counted. One that runs out of steps may have up to 50 meV left. The size correction (after Kumagai and Oba) uses a static permittivity of 14.2 to 15.8 by axis. Of three sites it is on the one that is lowest at a charge of −1, by 0.16 and 0.65 eV in PBEsol. Its other charges were started only there, and on another site its levels may differ. Of the four sites that Te has, only three were calculated.", "Only the nearest neighbours are listed, so longer bonds may be left out.", "A shallow level's depth isn't the hybrid's own, since the model takes its mass and permittivity from the study in r²SCAN.", "The remaining notes are on the crystal's structure and ground state.", "Without spin–orbit coupling, a narrow gap in r²SCAN+rVV10 of a compound of Sb, Te, Hg or Tl can be too wide as well as too narrow.", "With spin–orbit coupling a gap in r²SCAN+rVV10 is usually too narrow, so it needn't be nearer the real one than the gap without."], "caution": "Some of these results are doubtful; see the notes after them.", "structure": {"cell": {"a": 13.708, "b": 4.458, "c": 16.193}, "sites": [["Ba", "4c", 0.2385, 0.25, 0.1695], ["Y", "4c", 0.059, 0.25, 0.3906], ["Y", "4c", 0.0815, 0.25, 0.9036], ["Te", "4c", 0.0914, 0.25, 0.5765], ["Te", "4c", 0.2956, 0.25, 0.8387], ["Te", "4c", 0.3723, 0.25, 0.5292], ["Te", "4c", 0.4726, 0.25, 0.284]], "relaxed_in": "r²SCAN+rVV10", "starting_structure": "a measured one from the Crystallography Open Database"}, "values": {"host_band_gap_eV": 1.41, "stable_charges": [0, -1], "transition_levels": [{"charges": "0/-1", "above_valence_band_eV": 0.03, "below_conduction_band_eV": 1.38, "kind": "shallow acceptor"}]}, "ground_state": {"method": "r²SCAN+rVV10", "program": "our DFT code", "energy_above_hull_meV_per_atom": 0, "magnetic_order": "none"}, "notes_on_the_results": {"notes": ["VASP then ran HSE06 on two of the defect's structures and on the perfect cell, with the atoms held. Those are the states that were stable in r²SCAN or might become so, and the hybrid hasn't tested any other charge. The valence-band top is the perfect cell's highest level, moved by r²SCAN's step from its k-point to the true top, and the gap of 1.4 eV is HSE06's by our DFT code. These values leave out spin–orbit coupling, which narrows the ground state's gap by 0.20 eV.", "As the Fermi level rises through the gap, the defect's charge goes from 0 to −1. (0/−1) is shallow: no deeper state of its hole was found, and a hydrogen-like model with a calculated band mass of 0.52 free-electron masses binds it by roughly 0.031 eV. No positive state was found to be stable in the gap.", "Counting from the valence-band top, the study from r²SCAN+rVV10's energies, in the same gap, has (0/−1) shallow, about 0.031 eV from the valence-band top by a hydrogen-like model.", "At a charge of −1, it has 3 Y at 2.17 Å, where Te had 3 Y at 3.04 to 3.08 Å and 2 Ba at 3.56 Å (of which 2 Ba are now 4.40 Å away), and lies 0.9 Å off the site.", "In HSE06 some of the charge is in a band at a charge of 0, so that state is left out.", "These further numbers aren't settled. A state at a charge of 0 isn't counted, since some of the charge is in a band. If it is counted, then by HSE06's own states, at 0 and −1, (0/−1) lies 0.02 eV inside the valence band. The energy of so spread a hole depends on the cell. At its one k-point, the perfect crystal's highest filled level lies 0.19 eV below the valence-band top, and the hole gains up to 0.04 eV by exchange with itself.", "The remaining notes are on the crystal's structure and ground state.", "The ground state's band edges weren't searched for again with spin–orbit coupling, so its gap with that may be too wide."], "on_the_method": {"known_error": "Only two deep acceptors' levels were checked, which were 0.06 and 0.13 eV deeper than measured."}}, "run_times": {"this_property": ["Our DFT code, r²SCAN single point (28 atoms, 12 k-points): 37 s on 4 vCPUs (AMD EPYC).", "Our DFT code, r²SCAN single point (28 atoms, 60 k-points): 29 s on 16 vCPUs (AMD EPYC).", "Our DFT code, r²SCAN single point with band energies, 2 runs (28 atoms, 12 k-points): 16 s (bands at 7 k-points) and 62 s (bands at 76 k-points) on 16 vCPUs (AMD EPYC).", "Our DFT code, HSE06 single point with band energies (28 atoms, 6 k-points, bands at 2 k-points): 6.2 min on 32 vCPUs (Intel Xeon).", "Our DFT code, r²SCAN single point with band energies (28 atoms, 24 k-points, bands at 4 k-points): 62 s on 4 vCPUs (Intel Xeon Platinum 8259CL).", "Our DFT code, r²SCAN DFPT Γ-point phonons, permittivity and Born charges with their ground state (28 atoms, 24 k-points, further k-points of its own for the field's response): 13 s on one H100 GPU.", "pydefect, finite-size charge corrections, 12 runs: 2 to 3 s each on 4 vCPUs (AMD EPYC), summing to 31 s.", "Its runs, timed or not, include those on the perfect crystal, and the semilocal search for the defect's structures."]}}